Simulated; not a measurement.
{"formula": "ScMn4Ga8", "space_group": "I4/mmm", "property": "plasma frequency and Fermi velocity", "method": {"name": "r²SCAN", "program": "The DFT code and BoltzTraP2 26.3.1", "known_error": "In our tests on 28 metals, its plasma frequencies missed the measured ones by 13% in the median and were mostly too high, most of all in the magnets Fe and FeSn, at 1.7 and 2.6 times the measured."}, "notes": ["BoltzTraP2 interpolated the bands from 714 irreducible k-points. The sums over the Fermi surface are at 300 K, without spin–orbit coupling. The plasma frequency is Drude's, unscreened. All electrons are taken to have one mean free path λ, which isn't calculated. Correlations that make electrons heavier are left out.", "These are the figures of the magnetic order that is given, and can change much with that order.", "The remaining notes are on the crystal's structure and ground state.", "r²SCAN can give a metal moments that are too large, or that the real one lacks, and can choose the wrong order."], "caution": "The crystal's structure or ground state is in some doubt; see the notes after the results.", "values": {"plasma_frequency_eV": 3.85, "rms_fermi_velocity_1e5_m_per_s": 4.33, "resistivity_times_mean_free_path_1e-16_ohm_m2": 16.4, "lowest_plasma_frequency_eV": 3.73, "highest_plasma_frequency_eV": 3.9, "resistivity_times_mean_free_path_along_best_axis_1e-16_ohm_m2": 15.9, "resistivity_times_mean_free_path_along_worst_axis_1e-16_ohm_m2": 16.6, "spin_polarisation_of_current_percent": 13}, "structure": {"cell": {"a": 8.694, "c": 5.2}, "sites": [["Sc", "2a", 0, 0, 0], ["Mn", "8f", 0.25, 0.25, 0.25], ["Ga", "8i", 0.3276, 0, 0], ["Ga", "8j", 0.271, 0.5, 0]], "relaxed_in": "r²SCAN", "starting_structure": "a calculated one from the Alexandria database"}, "ground_state": {"method": "r²SCAN", "program": "dft", "energy_above_hull_meV_per_atom": 58, "magnetic_order": "ferromagnetic", "kind_of_order_is_decided_in_this_method": false}, "notes_on_the_results": {"notes": ["The plasma frequency is 3.90 eV in the ab plane and 3.73 along c, with a root mean square of 3.85.", "The resistivity times λ is 16.6 × 10⁻¹⁶ Ω m² in the ab plane and 15.9 along c, with a harmonic mean of 16.4.", "The mean plasma frequency is 2.89 eV for the majority spin and 2.53 eV for the minority spin, which add in squares. In these sums the two spins have 0.14 and 0.31 states per eV and atom, with root-mean-square velocities of 5.79 and 3.45 × 10⁵ m/s. With one relaxation time, the current's spin polarisation is 13%, in favour of the majority spin.", "The remaining notes are on the crystal's structure and ground state.", "The magnetic order is undecided, since the lowest states are too close to rank with confidence."]}, "run_times": {"this_property": ["r²SCAN single point with band energies, 8 runs (13 atoms, 640 k-points, spin-polarised): from 11 s (bands at 46 k-points) to 81 s (bands at 320 k-points) on 16 vCPUs, summing to 5.8 min.", "BoltzTraP2, band interpolation and Boltzmann transport, 4 runs (13 atoms): from 5 s (14 bands, 46 irreducible k-points) to 12 s (17 bands, 714 irreducible k-points) on 4 vCPUs (AMD EPYC), summing to 35 s.", "Together these used 95 vCPU-minutes."]}}